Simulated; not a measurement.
{"formula": "SrMn3P2", "space_group": "C2/m", "property": "relaxed structure and formation energy", "method": {"name": "r²SCAN", "program": "dft", "known_error": "On magnetic metals in our tests, it missed measured formation enthalpies by 0.08 eV per atom and volumes by 2% on average. Its competing phases and elements may have used any of our builds. Put on one zero, their energies agreed within 0.13 meV per atom in nine of ten, but about one magnetic run in fifty ended in another state."}, "notes": ["A learned potential took the relaxation's first steps, and DFT finished it. No distortion of lower symmetry was looked for, except any that an order of spins or orbitals brings, so the crystal may be unstable against one.", "The hull is built from a list of measured and predicted phases of these elements, in the same method. Most of those were relaxed by a learned potential and then loosely by DFT, which in a few left the potential's cell as it was.", "In our tests the cohesive energies of 22 transition metals missed by 0.4 eV per atom on average, and a compound carries its elements' errors in proportion.", "The states at the Fermi level are averaged over about 0.1 eV.", "A label such as Mn1 counts that element's sites, in the structure's order.", "Our list of phases has no other structure of this formula, so none was compared.", "r²SCAN can give a metal moments that are too large, or that the real one lacks, and can choose the wrong order.", "r²SCAN's large moments on Mn made several metals' volumes over 5% too large in our tests."], "structure": {"cell": {"a": 15.38, "b": 3.851, "c": 8.391, "beta": 117.41}, "sites": [["Sr", "4i", 0.1367, 0, 0.0765], ["Mn", "4i", 0.0415, 0, 0.394], ["Mn", "4i", 0.3175, 0, 0.5443], ["Mn", "4i", 0.4057, 0, 0.3406], ["P", "4i", 0.2004, 0, 0.6629], ["P", "4i", 0.4821, 0, 0.7846]], "relaxed_in": "r²SCAN", "before_relaxation": {"source": "a calculated one from the Alexandria database", "space_group": "C2/m", "cell": {"a": 14.971, "b": 3.793, "c": 7.501, "beta": 114.57}, "sites": [["Sr", "4i", 0.1435, 0, 0.0569], ["Mn", "4i", 0.0459, 0, 0.4031], ["Mn", "4i", 0.3149, 0, 0.5457], ["Mn", "4i", 0.4192, 0, 0.3672], ["P", "4i", 0.1918, 0, 0.6628], ["P", "4i", 0.4746, 0, 0.7794]]}}, "values": {"formation_energy_eV_per_atom": -0.703, "energy_above_hull_meV_per_atom": 127, "cohesive_energy_eV_per_atom": 3.75, "band_gap_eV": 0.0, "states_at_fermi_level_per_eV_per_atom": 0.32, "unenhanced_sommerfeld_coefficient_mJ_per_K2_per_mol_of_atoms": 0.74, "density_g_per_cm3": 4.73, "volume_Å3_per_atom": 18.38, "magnetic_order": "antiferromagnetic", "kind_of_order_is_decided_in_this_method": true, "net_moment_μB_per_formula_unit": 0.0, "dimensions_of_bonding": 3, "is_polar": false, "nearest_neighbours_Å": {"Mn–P": 2.36, "Sr–P": 3.12}, "neighbours": {"Sr": "6 P (2 at 3.12, 2 at 3.16 and 2 at 3.22 Å)", "Mn1": "3 P (2 at 2.36 and 1 at 2.45 Å) and 7 Mn at 2.62 to 2.77 Å", "Mn2": "4 P (1 at 2.40, 1 at 2.43 and 2 at 2.52 Å) and 5 Mn (1 at 2.63, 2 at 2.67 and 2 at 2.76 Å) [MnP₄ tetrahedron, angles 99 to 115°]", "Mn3": "3 P (1 at 2.40 and 2 at 2.52 Å) and 6 Mn at 2.63 to 2.90 Å [1 more P at 3.35 Å]", "P1": "6 Mn (1 at 2.43, 1 at 2.45 and 4 at 2.52 Å) and 2 Sr at 3.12 Å", "P2": "4 Mn (2 at 2.36 and 2 at 2.40 Å) and 4 Sr (2 at 3.16 and 2 at 3.22 Å) [PMn₄Sr₄ square antiprism]"}, "shortest_distances_of_other_pairs_Å": {"Sr–Mn": 3.5, "Sr–Sr": 3.79}, "lowest_mixture_of_other_formulas": [{"formula": "SrMn2P2", "space_group": "I4/mmm", "share_of_atoms": 0.833, "formation_energy_eV_per_atom": -0.997, "structure_is_by_analogy": true}, {"formula": "Mn", "share_of_atoms": 0.167}], "energy_above_that_mixture_meV_per_atom": 127}, "notes_on_the_results": {"notes": ["Through its 6 P, Sr shares faces with 3 Sr, edges with 2 Sr and 6 Mn, and corners with 16 Mn. Through its 3 P, Mn1 shares edges with 2 Sr and 2 Mn, and corners with 6 Sr and 7 Mn (Mn–P–Mn 68 to 109°). Through its 4 P, Mn2 shares edges with 3 Sr and 5 Mn, and corners with 4 Sr and 8 Mn (Mn–P–Mn 99 to 135°). Through its 3 P, Mn3 shares edges with 1 Sr and 1 Mn, and corners with 6 Sr and 11 Mn (Mn–P–Mn 68 to 135°).", "The formation energy is relative to fcc Sr (ferromagnetic in r²SCAN, unlike the real metal; the moments lower that metal by about 8 meV per Sr atom), antiferromagnetic δ-Mn (lower in r²SCAN than its usual form) and black P (measured enthalpies usually start from red P or else from white P, which lies higher)."]}, "run_times": {"relaxation_and_ground_state": ["The learned potential PET-OMat, first guess at the structure, which DFT may not use (12 atoms): 9 s on 4 vCPUs (AMD EPYC).", "r²SCAN single point (12 atoms, 48 k-points, spin-polarised): 3.2 min on 4 vCPUs (AMD EPYC).", "r²SCAN relaxation, 7 runs (spin-polarised): from 19 s (12 atoms, 200 k-points, 3 steps) to 1.7 min (24 atoms, 120 k-points, 9 steps) on 16 vCPUs (AMD EPYC), summing to 5.5 min.", "r²SCAN single point, 57 runs (spin-polarised): from 8 s (12 atoms, 144 k-points, light settings) to 37 s (24 atoms, 216 k-points) on 16 vCPUs (AMD EPYC), summing to 16 min.", "r²SCAN single point with band energies (24 atoms, 216 k-points, bands at 178 k-points, spin-polarised): 87 s on 16 vCPUs (AMD EPYC).", "Together these used 6.3 vCPU-hours."]}}